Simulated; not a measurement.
{"formula": "CrNi6Al", "space_group": "P4/mmm", "property": "magnetic moments under pressure", "method": {"name": "r²SCAN, from cells of slightly less and more volume with the shape and atoms relaxed, at 0 K", "program": "dft", "known_error": "In our tests of r²SCAN on three strongly magnetic metals, the net moment's fall with pressure was within 12% of the measured one in two of them, but three times too small in YFe₂, and in 29 crystals whose d ln m/d ln V was 1 or more, another meta-GGA found no magnetic order in half, and typically differed by a factor of two in the rest."}, "notes": ["The remaining notes are on the crystal's structure and ground state.", "r²SCAN puts the magnetic metals Cr, Fe and Co too low in energy beside many of their compounds, so one that has been made can seem unstable, most of all where that element is among its competing phases.", "r²SCAN can give a metal moments that are too large, or that the real one lacks, and can choose the wrong order."], "structure": {"cell": {"a": 3.524, "c": 7.034}, "sites": [["Cr", "1a", 0, 0, 0], ["Ni", "1c", 0.5, 0.5, 0], ["Ni", "1d", 0.5, 0.5, 0.5], ["Ni", "4i", 0, 0.5, 0.2484], ["Al", "1b", 0, 0, 0.5]], "relaxed_in": "r²SCAN", "starting_structure": "a calculated one from the Alexandria database"}, "values": {"log_moment_slope_with_log_volume": 2.68, "hydrostatic_bulk_modulus_GPa": 199}, "ground_state": {"method": "r²SCAN", "program": "dft", "energy_above_hull_meV_per_atom": 13, "magnetic_order": "ferromagnetic"}, "notes_on_the_results": {"notes": ["With 2% less and more volume (steps of 0.02 in ln V), and the shape and atoms relaxed, in the same magnetic order, the pressure changes by +4.17 and −3.78 GPa, which is a bulk modulus of 199 GPa. Each 1% of volume changes a by 0.33% and c by 0.34%.", "The integral of the spin density's size, which is 0.50 μB per atom, changes by −5.32% when squeezed and by +5.39% when stretched, so d ln m/d ln V is 2.68. The net moment changes by −0.011 and +0.009 μB per formula unit."]}, "run_times": {"this_property": ["r²SCAN relaxation in a fixed cell, 7 runs (8 atoms, 980 k-points, spin-polarised): from 11 s (1 step) to 36 s (3 steps) on 16 vCPUs (Intel Xeon), summing to 2.4 min."]}}